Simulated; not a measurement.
{"title": "A matched pair for the selective deposition of Mo: Mo(CO)₆, with PhSH as the inhibitor, on W(110) and on Si₃N₄", "precursor": "Mo(CO)₆ [hexacarbonylmolybdenum]", "inhibitor": "PhSH [benzenethiol]", "co-reactant": "H₂ [hydrogen]", "series": ["Selective deposition: each precursor, after PhSH [benzenethiol], on two surfaces. The first is bare W(110), and the second is amorphous Si₃N₄ with 4.3 NH₂ and 4.3 NH per nm²", "Selective deposition: Mo(CO)₆ [hexacarbonylmolybdenum], after each inhibitor, on two surfaces. The first is bare W(110), and the second is amorphous Si₃N₄ with 4.3 NH₂ and 4.3 NH per nm²"], "method": "Plane-wave PAW DFT, on periodic slabs. Learned potentials quenched any glass and proposed the poses and paths, and r²SCAN+rVV10 refined the lowest, so it gives the structures, bond lengths and charges. The other functionals' energies are single points on those structures, with hybrids only where the slab has a gap. A lower pose or path may exist, and only a few sorts of first reaction were searched. On a layer those were up to three sorts at what is left of the surface, and one attack on the inhibitor.", "known_errors": "Such calculations failed our test of whether they predict a measured selectivity. A kinetic rule, which we fixed beforehand, turned their energies into a call of growth on one surface, on the other, or with no selectivity. It was right for 22 of 50 published cases (44%), where always saying “no selectivity” is right for 25. Of the 25 selective cases it got 6 and had 3 backwards, and it called 9 of the other 25 selective. Where all the functionals agreed it was right for 19 of 38. On 24 further cases it got 11, as does that same guess. This tests the slabs, the energies and that rule together, and says nothing of any one energy's accuracy. The simpler comparisons of rates that are given here weren't tested themselves, and neither they nor the methods' agreement should be read as a forecast of whether or where a film grows. Each surface is one small, ideal patch, which is taken to stay as it is. A rate is that of the most reactive site that was found, however scarce, so a face with few such sites can seem as reactive as one with many. Steps, grain boundaries, dirt, later reactions, the precursor's decomposition in the gas and the growth of nuclei are left out, so a ratio of first steps' rates isn't a film's selectivity. This method's transition states missed our check against measurements: r²SCAN+rVV10 put 18 of 19, mostly of small molecules on silicon and metals, lower against the gas than experiments do, and was off by 0.38 eV on average (76% of their mean size, or 3.7 decades in a rate at 250 °C), and rev-vdW-DF2 by 0.30 eV (59%). A second check judged r²SCAN+rVV10's mean errors by pass marks that we fixed beforehand. Its measurements are mostly of small molecules, and its desorptions mostly of weakly bound ones, near 200 K. The 55 free-energy barriers to desorption from metals were 22% off, mostly too high, which passes, but is no better than guessing one value for all (rev-vdW-DF2 was 30% off, mostly too low, and misses). Without Au and Ag r²SCAN+rVV10's error is 32%, which would miss. The 31 on bare oxides and graphite were 18% off, which passes (rev-vdW-DF2 was 29% off, and misses). The 20 prefactors of desorption were 1.5 decades off, mostly too high, which only just passes, but is no better than guessing one value for all. The 16 free-energy barriers to a first reaction on metals were 26% off, mostly too low, which misses (rev-vdW-DF2 was 26% off, mostly too low, and misses). The 14 free-energy barriers to a layer's decomposition on metals were 51% off, mostly too high, which misses, and is no better than guessing one value for all (rev-vdW-DF2 was 50% off, and misses). The worst was four times too high, in a perfect layer that left its fragments no free site, and 3 more layers gave no value. The 10 chances that a precursor reacts at a collision were 4.2 decades off, too high in 8, which misses, and is no better than guessing one value for all (rev-vdW-DF2 was 4.0 decades off, too high in 8, and misses). About half of those references are our estimates from the dose that saturates a face, whereas the calculation is for its best site. The 12 chances that H₂ or CH₄ reacts at a collision with a metal were 1.6 decades off, too high in 12, which passes (rev-vdW-DF2 was 1.0 decades off, too high in 10, and passes). The 43 full layers' densities were 27% off, which misses. On metals the outcome was right for 42 of 43 molecules that react on heating, and 18 of 27 that leave whole, which misses. Another 5 of its slowest cases hadn't ended. No rate was checked for a precursor of Mo, Ru or Hf, on a native oxide, or for any precursor on a layer. The Si₃N₄ slab isn't in its lowest form. The values here count from the slab as it was prepared, unless they say otherwise.", "definitions": "Energies are electronic ones, in eV, with no zero-point term. A binding energy, a top and a reaction energy count from the surface and the molecule apart, and are negative where they lie lower. A reaction's top is its highest saddle, or what stands in for one, and its products may lie higher still. Its barrier is that top above the whole molecule's bound state, as it's given. No barrier was searched between that state and the gas or a path's start, so the desorption barrier is taken as the binding's size. A reaction's values are those of the site where its path was followed, and its product may lie lower at another. A table of the fastest reaction's rates takes each method's own fastest at each temperature. But on a layer each reaction's way in from the gas was followed too, and gives the top where it's the harder step. A layer's loss counts from the intact layer, with any co-reactant apart. It's that of one of the better-held molecules, so a weaker one may go sooner, and the last ones later. A method that has no value for it is given r²SCAN+rVV10's in the fates. Those and the uptakes are a freshly dosed layer's, before any co-reactant. A star marks what is bound to the surface, and ·H a molecule or ligand that has taken up a hydrogen.", "rates": {"about": "Rates are by transition-state theory, from each named method's energies on r²SCAN+rVV10's structures, with a value for each temperature. The spread is the range of the methods' logarithms. rev-vdW-DF2 and optB88-vdW are close kin, so their agreement shows little. Gases are ideal, with their translation, rigid rotation, symmetry number and spin. Calculated vibrations are r²SCAN+rVV10's harmonic ones, of the whole molecule and of the surface's light atoms that it engages. A small imaginary one counts as real, and any under 50 cm⁻¹ is raised to that. Estimated vibrations come from a rule of ours, which turns a gas's rigid motions into soft vibrations and is fitted to calculated ones, so their prefactors are only typical ones. On 919 calculated states, most of them outside that fit, it misses the free energy's thermal part by 12% on average (about 13-fold in a rate at 280 °C), and by far more with bulky ligands, so it's shifted to match a like calculated state where there is one. For a bulky precursor that is bonded or reacting on an insulator's layer, that shift instead comes from fits of ours to how tightly its structure is held, made on about 4,000 calculated states. With each face left out in turn, they miss those states' thermal part by 5% on average (about threefold in a rate at 250 °C). They're less sure in the most crowded states, and at a top that is no saddle. On a conductor's layer the same fits are used, and are less sure, since they were made on insulators. They're corrected there by half of their mean miss on the clean face, for that precursor or else for others. Every site is taken to cover 0.2 nm², to match the calculated one, to ignore its neighbours and to trap each molecule that strikes it while it's empty. Desorption follows from that by detailed balance. “At once” marks a constant over kT/h, about 10¹³ s⁻¹, where this theory fails and no spread is given. A reaction's rate is how fast an unreacted site is converted for good, if that were its only reaction. A product can fall back until its by-product leaves, or until a further step uses it up, which is assumed to take a second. Only the time that a site spends unreacted is counted, so a rate can exceed that step's. A reaction with no barrier, whose product lies below the bound molecule, is taken straight from the gas, with no wait as that molecule, so its rate is an upper limit. A layer's group that leaves as a molecule counts as lost only once it's in the gas. An H atom that splits off an arriving molecule on a metal is assumed not to return. The rate includes the wait for a molecule, so it can't exceed the collisions, and methods that all reach that limit may still differ on the barrier. Tunnelling, other conformers and a weakly bound molecule's free gliding are left out, so the spread isn't the whole error. These are single steps on an ideal face, and not rates of growth.", "celsius": [150, 250, 350], "pressures_Pa": {"precursor": 10, "inhibitor": 100, "co-reactant": 100}}, "surfaces": {"W(110)": {"is": "bare W(110)", "work_function_eV": {"r²SCAN+rVV10": 4.99}}, "Si₃N₄": {"is": "amorphous Si₃N₄ with 4.3 NH₂ and 4.3 NH per nm²", "note": "This is one patch of 1.2 nm² of one glass, whose sites differ from each other and from other patches'. Its top has tetrahedra that share an edge, which may be unusually reactive.", "slab's_band_edges_from_the_vacuum_eV": {"r²SCAN+rVV10": {"highest_filled": -4.53, "lowest_empty": -0.76}, "HSE06-D3(BJ)": {"highest_filled": -5.15, "lowest_empty": -0.75}}}}, "precursor_on_the_clean_surfaces": {"W(110)": {"cell": "1.13 nm², 64 atoms before the gas, 3×3 k-points and 540 eV", "doubts": ["Some of these results are doubtful; see the notes after them."], "whole_molecule": {"held_by": "8 bonds between its C and the face's W, 4 bonds between its Mo and the face's W and 4 bonds between its O and the face's W", "shortest_distances_Å": {"its C to the face's W": 2.01, "its Mo to the face's W": 2.74, "its O to the face's W": 2.05}, "its_most_stretched_bond": "Mo–C, by 27%", "bader_charge_of_the_bound_molecule_e": -3.26, "binding_energy_eV": {"r²SCAN+rVV10": -5.52, "rev-vdW-DF2": -4.76, "optB88-vdW": -4.43, "spread": "1.09 eV (20%)"}, "vibrations": "calculated", "desorption": {"log10_prefactor_per_second_at_250_C": 19.9, "log10_rate_constant_per_second": {"r²SCAN+rVV10": [-46.4, -33.7, -25.1], "rev-vdW-DF2": [-37.3, -26.3, -18.9], "optB88-vdW": [-33.3, -23.1, -16.2], "spread": [13.1, 10.6, 8.9]}}}, "fastest_reaction_by_r²SCAN+rVV10_at_250_C": {"equation": "Mo(CO)₆ → Mo(CO)₅* + CO*", "doubts": ["Some of these results are doubtful; see the notes after them."], "sort": "scission of its Mo–CO bond", "lengths_at_its_top_Å": {"Mo–C, parting": 2.58}, "bader_charge_of_the_gas's_atoms_at_its_end_e": -3.26, "barrier_eV": "Its top lies below the bound state that is given.", "top_eV": {"r²SCAN+rVV10": -5.6, "rev-vdW-DF2": -4.84, "optB88-vdW": -4.5, "spread": "1.10 eV (20%)"}, "reaction_energy_eV": {"r²SCAN+rVV10": -6.22, "rev-vdW-DF2": -5.41, "optB88-vdW": -5.06, "spread": "1.16 eV (19%)"}, "vibrations": "calculated and estimated", "notes_on_the_results": {"doubts": ["A constrained structure stands in for its transition state, so its rate is rough.", "Its reaction energy is that of a lower form of the product, to which no way was calculated."]}}, "log10_rate_of_the_fastest_reaction_per_site_per_second": {"r²SCAN+rVV10": [4.2, 4.2, 4.1], "rev-vdW-DF2": [4.2, 4.1, 4.1], "optB88-vdW": [4.2, 4.1, 4.1], "spread": [0.0, 0.1, 0.0]}, "notes_on_the_results": {"doubts": ["The bound molecule has a bond far longer than in the gas (Mo–C, by 27%), so it's only loosely called whole."]}}, "Si₃N₄": {"cell": "1.16 nm², 105 atoms before the gas, 1×1 k-points and 540 eV", "whole_molecule": {"held_by": "1 hydrogen bond between its O and the face's H", "shortest_distances_Å": {"its O to the face's H": 2.25}, "bader_charge_of_the_bound_molecule_e": -0.04, "binding_energy_eV": {"r²SCAN+rVV10": -0.55, "rev-vdW-DF2": -0.41, "optB88-vdW": -0.62, "HSE06-D3(BJ)": -0.67, "ωB97M-V": -0.6, "spread": "0.26 eV (47%)"}, "vibrations": "calculated", "desorption": {"log10_prefactor_per_second_at_250_C": 16.8, "log10_rate_constant_per_second": {"r²SCAN+rVV10": [11.6, 12.6, "at once"], "rev-vdW-DF2": ["at once", "at once", "at once"], "optB88-vdW": [10.7, 11.9, 12.7], "HSE06-D3(BJ)": [10.1, 11.4, 12.3], "ωB97M-V": [10.9, 12.1, 12.8]}}}, "fastest_reaction_by_r²SCAN+rVV10_at_250_C": {"equation": "Mo(CO)₆ → Mo(CO)₅* + CO", "sort": "loss of its CO to the gas", "lengths_at_its_top_Å": {"Mo–C, parting": 2.66, "Mo–N, forming": 2.89}, "barrier_eV": {"r²SCAN+rVV10": 1.09, "rev-vdW-DF2": 1.07, "optB88-vdW": 1.05, "HSE06-D3(BJ)": 1.16, "ωB97M-V": 1.17, "spread": "0.12 eV (11%)"}, "top_eV": {"r²SCAN+rVV10": 0.54, "rev-vdW-DF2": 0.66, "optB88-vdW": 0.43, "HSE06-D3(BJ)": 0.49, "ωB97M-V": 0.57, "spread": "0.23 eV (43%)"}, "reaction_energy_with_the_by_product_in_the_gas_eV": {"r²SCAN+rVV10": -0.04, "rev-vdW-DF2": 0.04, "optB88-vdW": -0.15, "HSE06-D3(BJ)": -0.2, "ωB97M-V": -0.19, "spread": "0.24 eV"}, "desorption_barrier_of_the_by_product_eV": {"r²SCAN+rVV10": 0.32, "rev-vdW-DF2": 0.29, "optB88-vdW": 0.37, "HSE06-D3(BJ)": 0.35, "ωB97M-V": 0.32, "spread": "0.08 eV (25%)"}, "vibrations": "calculated", "log10_prefactor_per_second_at_250_C": 12.6}, "log10_rate_of_the_fastest_reaction_per_site_per_second": {"r²SCAN+rVV10": [-7.6, -6.2, -5.2], "rev-vdW-DF2": [-9.0, -7.4, -6.2], "optB88-vdW": [-6.2, -5.1, -4.3], "HSE06-D3(BJ)": [-6.9, -5.7, -4.8], "ωB97M-V": [-7.9, -6.4, -5.4], "spread": [2.8, 2.3, 1.9]}, "other_reactions": [{"equation": "Mo(CO)₆ → MoC₆O₆(NH₂)*, with what it took from the face in brackets", "doubts": ["Some of these results are doubtful; see the notes after them."], "r²SCAN+rVV10": {"reaction_energy_eV": -0.6}, "notes_on_the_results": {"doubts": ["Its reaction energy is that of a lower form of the product, to which no way was calculated."]}}]}}, "inhibitor_on_the_clean_surfaces": {"W(110)": {"cell": "1.13 nm², 64 atoms before the gas, 3×3 k-points and 510 eV", "whole_molecule": {"held_by": "3 bonds between its S and the face's W and 9 bonds between its C and the face's W", "shortest_distances_Å": {"its S to the face's W": 2.41, "its C to the face's W": 2.18}, "its_most_stretched_bond": "C–C, by 6%", "bader_charge_of_the_bound_molecule_e": -1.49, "binding_energy_eV": {"r²SCAN+rVV10": -3.91, "rev-vdW-DF2": -3.34, "optB88-vdW": -2.94, "spread": "0.97 eV (25%)"}, "vibrations": "calculated", "desorption": {"log10_prefactor_per_second_at_250_C": 20.1, "log10_rate_constant_per_second": {"r²SCAN+rVV10": [-27.1, -18.0, -11.9], "rev-vdW-DF2": [-20.3, -12.6, -7.3], "optB88-vdW": [-15.5, -8.7, -4.1], "spread": [11.6, 9.3, 7.8]}}}, "fastest_reaction_by_r²SCAN+rVV10_at_250_C": {"equation": "PhSH → SPh* + H*, by S–H scission", "doubts": ["Some of these results are doubtful; see the notes after them."], "sort": "scission of its S–H bond", "bader_charge_of_the_gas's_atoms_at_its_end_e": -2.15, "vibrations": "calculated", "notes_on_the_results": {"doubts": ["No barrier was found on the path to its product, so its rate is an upper limit."]}}, "log10_rate_of_the_fastest_reaction_per_site_per_second": {"r²SCAN+rVV10": [5.4, 5.3, 5.3], "rev-vdW-DF2": [5.4, 5.3, 5.3], "optB88-vdW": [5.4, 5.3, 5.3], "spread": [0.0, 0.0, 0.0]}, "other_reactions": [{"equation": "PhSH → S* + C₆H₅* + H*, in which further bonds part too", "doubts": ["Some of these results are doubtful; see the notes after them."], "notes_on_the_results": {"doubts": ["Another proposed path, which might be lower, came to nothing in DFT.", "Bonds other than its own changed too, and the energies include that."]}}]}, "Si₃N₄": {"cell": "1.16 nm², 105 atoms before the gas, 1×1 k-points and 510 eV", "whole_molecule": {"held_by": "1 hydrogen bond between its S and the face's H and 1 hydrogen bond between its H and the face's N", "shortest_distances_Å": {"its S to the face's H": 2.45, "its H to the face's N": 2.32}, "bader_charge_of_the_bound_molecule_e": -0.01, "binding_energy_eV": {"r²SCAN+rVV10": -0.82, "rev-vdW-DF2": -0.75, "optB88-vdW": -0.91, "HSE06-D3(BJ)": -0.97, "ωB97M-V": -0.85, "spread": "0.22 eV (27%)"}, "vibrations": "calculated", "desorption": {"log10_prefactor_per_second_at_250_C": 17.2, "log10_rate_constant_per_second": {"r²SCAN+rVV10": [8.7, 10.4, 11.4], "rev-vdW-DF2": [9.5, 11.0, 12.0], "optB88-vdW": [7.7, 9.5, 10.7], "HSE06-D3(BJ)": [7.0, 8.9, 10.2], "ωB97M-V": [8.3, 10.0, 11.2], "spread": [2.5, 2.1, 1.8]}}}, "fastest_reaction_by_r²SCAN+rVV10_at_250_C": {"equation": "NH₂* + PhSH → SPh* + NH₃", "doubts": ["Some of these results are doubtful; see the notes after them."], "sort": "condensation of its S–H with the face's N–H group", "lengths_at_its_top_Å": {"S–H, parting": 3.1, "H–N, forming": 1.01, "Si–S, forming": 2.2}, "barrier_eV": {"r²SCAN+rVV10": 0.97, "rev-vdW-DF2": 0.89, "optB88-vdW": 0.95, "HSE06-D3(BJ)": 0.98, "ωB97M-V": 0.99, "spread": "0.10 eV (10%)"}, "top_eV": {"r²SCAN+rVV10": 0.15, "rev-vdW-DF2": 0.13, "optB88-vdW": 0.04, "HSE06-D3(BJ)": 0.01, "ωB97M-V": 0.14, "spread": "0.14 eV (93%)"}, "desorption_barrier_of_the_by_product_eV": {"r²SCAN+rVV10": 0.18, "rev-vdW-DF2": 0.14, "optB88-vdW": 0.2, "HSE06-D3(BJ)": 0.16, "ωB97M-V": 0.15, "spread": "0.06 eV (33%)"}, "vibrations": "calculated", "log10_prefactor_per_second_at_250_C": 12.1, "notes_on_the_results": {"doubts": ["Another proposed path, which might be lower, came to nothing in DFT."]}}, "log10_rate_of_the_fastest_reaction_per_site_per_second": {"r²SCAN+rVV10": [-3.9, -3.2, -2.7], "rev-vdW-DF2": [-3.7, -3.0, -2.5], "optB88-vdW": [-2.6, -2.1, -1.7], "HSE06-D3(BJ)": [-2.2, -1.8, -1.5], "ωB97M-V": [-3.7, -3.0, -2.5], "spread": [1.7, 1.4, 1.2]}, "other_reactions": [{"equation": "PhSH → SPh* + H*, by S–H scission, opening one of the face's Si–N bonds", "doubts": ["Some of these results are doubtful; see the notes after them."], "notes_on_the_results": {"doubts": ["At 250 °C its product mostly falls back.", "Another proposed path, which might be lower, came to nothing in DFT.", "Its reaction energy is that of a lower form of the product, to which no way was calculated."]}}]}}, "inhibitor_layers": {"W(110)": {"form": "a layer of C₆H₅S from PhSH, held by C–W and S–W bonds (PhSH → C₆H₅S* + ½ H₂)", "molecules_in_the_cell": 3, "molecules_per_nm2": 2.0, "height_Å": 2.9, "bonds_to_the_face": {"S–W": {"for_each_molecule": 3.0, "mean_Å": 2.51}, "C–W": {"for_each_molecule": 10.0, "mean_Å": 2.45}}, "share_of_the_face_hidden_from_above": 0.82, "widest_opening_from_above_Å": 1.6, "widest_opening_with_one_missing_Å": 6.8, "energy_of_adding_the_first_eV": {"r²SCAN+rVV10": -4.84, "rev-vdW-DF2": -4.32, "optB88-vdW": -3.98, "spread": "0.86 eV (18%)"}, "loss_by_H₂": {"equation": "C₆H₅S* + H₂ → PhSH + H*", "doubts": ["Some of these results are doubtful; see the notes after them."], "top_eV": {"r²SCAN+rVV10": 0.94, "rev-vdW-DF2": 0.96, "optB88-vdW": 0.93, "spread": "0.03 eV (3%)"}, "note": "In r²SCAN+rVV10 its top is crossed far faster than this, and the rate is set by the escape of what leaves.", "reaction_energy_with_the_by_product_adsorbed_eV": {"r²SCAN+rVV10": 0.91, "rev-vdW-DF2": 0.95, "optB88-vdW": 0.9, "spread": "0.05 eV (5%)"}, "reaction_energy_with_the_by_product_in_the_gas_eV": {"r²SCAN+rVV10": 3.94, "rev-vdW-DF2": 3.61, "optB88-vdW": 3.34, "spread": "0.60 eV (15%)"}, "vibrations": "calculated", "log10_rate_per_molecule_per_second": {"r²SCAN+rVV10": [-42.9, -30.8, -22.7], "rev-vdW-DF2": [-36.7, -25.9, -19.6], "optB88-vdW": [-32.5, -22.8, -17.3], "spread": [10.4, 8.0, 5.4]}, "notes_on_the_results": {"doubts": ["Its path passes through a minimum at -1.26 eV in r²SCAN+rVV10, and its rate includes the wait there, with another state's vibrations standing in for that minimum's.", "A path with a saddle 0.53 eV lower was passed over, for its poorer product or its other stages.", "The layer is crowded, in that its weakest molecule gains 0.3 eV less than a lone one in r²SCAN+rVV10. Any one molecule's loss can relieve that, so a fast loss may only thin the layer."]}}}, "Si₃N₄": {"form": "a layer of C₆H₅S from PhSH, held by S–Si bonds, in place of some of the face's NH₂ (PhSH + NH₂* → C₆H₅S* + NH₃)", "molecules_in_the_cell": 4, "molecules_per_nm2": 3.4, "height_Å": 4.1, "bonds_to_the_face": {"S–Si": {"for_each_molecule": 1.0, "mean_Å": 2.17}}, "share_of_the_face_hidden_from_above": 0.96, "widest_opening_from_above_Å": 1.0, "widest_opening_with_one_missing_Å": 4.0, "face's_protons_left_in_the_cell": {"N–H": 7}, "energy_of_adding_the_first_eV": {"r²SCAN+rVV10": -0.42, "rev-vdW-DF2": -0.42, "optB88-vdW": -0.53, "HSE06-D3(BJ)": -0.69, "ωB97M-V": -0.49, "spread": "0.27 eV (64%)"}, "loss_by_heat": {"equation": "C₆H₅S* + H* → PhSH", "doubts": ["Some of these results are doubtful; see the notes after them."], "top_eV": {"r²SCAN+rVV10": 2.9, "rev-vdW-DF2": 2.68, "optB88-vdW": 2.68, "HSE06-D3(BJ)": 3.06, "ωB97M-V": 2.97, "spread": "0.38 eV (13%)"}, "reaction_energy_with_the_by_product_in_the_gas_eV": {"r²SCAN+rVV10": 3.82, "rev-vdW-DF2": 3.56, "optB88-vdW": 3.8, "HSE06-D3(BJ)": 4.09, "ωB97M-V": 3.95, "spread": "0.53 eV (14%)"}, "vibrations": "calculated and estimated", "log10_rate_per_molecule_per_second": {"r²SCAN+rVV10": [-24.8, -16.5, -11.0], "rev-vdW-DF2": [-21.7, -14.0, -9.0], "optB88-vdW": [-24.6, -16.3, -10.7], "HSE06-D3(BJ)": [-28.1, -19.2, -13.1], "ωB97M-V": [-26.4, -17.8, -12.0], "spread": [6.4, 5.2, 4.1]}, "notes_on_the_results": {"doubts": ["A constrained structure stands in for its transition state, so its rate is rough.", "The layer is crowded, in that its weakest molecule gains 0.4 eV less than a lone one in r²SCAN+rVV10. Any one molecule's loss can relieve that, so a fast loss may only thin the layer."]}}, "loss_by_H₂": {"equation": "C₆H₅S* + H₂ → PhSH + H*", "doubts": ["Some of these results are doubtful; see the notes after them."], "top_eV": {"r²SCAN+rVV10": 2.15, "rev-vdW-DF2": 2.07, "optB88-vdW": 2.12, "HSE06-D3(BJ)": 2.2, "ωB97M-V": 2.42, "spread": "0.35 eV (16%)"}, "reaction_energy_with_the_by_product_in_the_gas_eV": {"r²SCAN+rVV10": 1.06, "rev-vdW-DF2": 0.97, "optB88-vdW": 1.2, "HSE06-D3(BJ)": 1.18, "ωB97M-V": 1.15, "spread": "0.23 eV (22%)"}, "vibrations": "calculated", "log10_rate_per_molecule_per_second": {"r²SCAN+rVV10": [-21.9, -17.0, -13.7], "rev-vdW-DF2": [-21.0, -16.2, -13.0], "optB88-vdW": [-21.6, -16.7, -13.4], "HSE06-D3(BJ)": [-22.6, -17.5, -14.1], "ωB97M-V": [-25.1, -19.6, -15.8], "spread": [4.1, 3.4, 2.8]}, "notes_on_the_results": {"doubts": ["The layer is crowded, in that its weakest molecule gains 0.4 eV less than a lone one in r²SCAN+rVV10. Any one molecule's loss can relieve that, so a fast loss may only thin the layer."]}}, "notes_on_the_results": {"doubts": ["By r²SCAN+rVV10 this form wouldn't be taken up in 100 s at 100 Pa and then stay for a second, between 100 and 300 °C, so the layer may not form."]}}}, "precursor_on_a_full_layer": {"Si₃N₄": {"note": "These take the layer as given, though r²SCAN+rVV10 doesn't show it to stay at 150 or 250 or 350 °C.", "cell": "1.16 nm², with 141 atoms in the slab and its layer, 1×1 k-points and a cutoff of 540 eV", "not_searched": ["The products of loss of its CO to the gas didn't keep their bonds as DFT relaxed them."], "whole_molecule": {"held_by": "no bond or hydrogen bond, going by distances", "shortest_distances_Å": {"its O to an inhibitor's H": 2.48}, "height_of_its_Mo_above_the_undisturbed_layer's_highest_heavy_atom_Å": 2.1, "bader_charge_of_the_bound_molecule_e": -0.03, "binding_energy_eV": {"r²SCAN+rVV10": -0.47, "rev-vdW-DF2": -0.37, "optB88-vdW": -0.58, "HSE06-D3(BJ)": -0.5, "ωB97M-V": -0.54, "spread": "0.21 eV (45%)"}, "vibrations": "estimated", "desorption": {"log10_prefactor_per_second_at_250_C": 16.4, "log10_rate_constant_per_second": {"r²SCAN+rVV10": [12.1, 13.0, "at once"], "rev-vdW-DF2": ["at once", "at once", "at once"], "optB88-vdW": [10.8, 11.9, 12.6], "HSE06-D3(BJ)": [11.7, 12.7, "at once"], "ωB97M-V": [11.3, 12.3, 12.9]}}}, "log10_rate_of_the_fastest_reaction_per_site_per_second": {"r²SCAN+rVV10": [-28.1, -22.9, -19.3], "rev-vdW-DF2": [-30.5, -24.8, -20.9], "optB88-vdW": [-26.2, -21.3, -18.0], "HSE06-D3(BJ)": [-29.7, -24.2, -20.4], "ωB97M-V": [-27.9, -22.7, -19.2], "spread": [4.3, 3.5, 2.9]}, "other_reactions": [{"equation": "Mo(CO)₆ → MoC₆O₆(NH₂)*, with what it took from the face in brackets"}]}}, "precursor_on_a_layer_with_one_molecule_missing": {"W(110)": {"cell": "1.48 nm², with 108 atoms in the slab and its layer, 2×2 k-points and a cutoff of 540 eV", "doubts": ["Some of these results are doubtful; see the notes after them."], "whole_molecule": {"held_by": "bonding of its C to the face's W, bonding of its O to the face's W and bonding of its Mo to the face's W", "shortest_distances_Å": {"its C to the face's W": 1.99}, "height_of_its_Mo_above_the_undisturbed_layer's_highest_heavy_atom_Å": 0.3, "bader_charge_of_the_bound_molecule_e": -3.27, "binding_energy_eV": {"r²SCAN+rVV10": -5.5, "rev-vdW-DF2": -4.85, "optB88-vdW": -4.57, "spread": "0.93 eV (17%)"}, "vibrations": "estimated", "desorption": {"log10_prefactor_per_second_at_250_C": 19.6, "log10_rate_constant_per_second": {"r²SCAN+rVV10": [-45.4, -33.0, -24.5], "rev-vdW-DF2": [-37.6, -26.7, -19.2], "optB88-vdW": [-34.3, -24.0, -17.0], "spread": [11.1, 9.0, 7.5]}}}, "reactions": "No further reaction was searched, since in the learned potential the precursor reacts freely with the face itself. The products of scission of its Mo–CO bond didn't keep their bonds as DFT relaxed them.", "notes_on_the_results": {"doubts": ["It counts as whole here, but has taken so much charge from the surface that it has all but reacted."]}}, "Si₃N₄": {"note": "These take the layer as given, though r²SCAN+rVV10 doesn't show it to stay at 150 or 250 or 350 °C.", "cell": "1.16 nm², with 132 atoms in the slab and its layer, 1×1 k-points and a cutoff of 540 eV", "whole_molecule": {"held_by": "hydrogen bonding of its O to the face's H", "shortest_distances_Å": {"its O to the face's H": 2.17}, "height_of_its_Mo_above_the_undisturbed_layer's_highest_heavy_atom_Å": 1.6, "bader_charge_of_the_bound_molecule_e": -0.04, "binding_energy_eV": {"r²SCAN+rVV10": -0.49, "rev-vdW-DF2": -0.4, "optB88-vdW": -0.67, "HSE06-D3(BJ)": -0.56, "ωB97M-V": -0.52, "spread": "0.27 eV (55%)"}, "vibrations": "estimated", "desorption": {"log10_prefactor_per_second_at_250_C": 16.4, "log10_rate_constant_per_second": {"r²SCAN+rVV10": [11.9, 12.8, "at once"], "rev-vdW-DF2": ["at once", "at once", "at once"], "optB88-vdW": [9.7, 11.0, 11.9], "HSE06-D3(BJ)": [11.1, 12.1, 12.8], "ωB97M-V": [11.5, 12.5, 13.1]}}}, "fastest_reaction_by_r²SCAN+rVV10_at_250_C": {"equation": "Mo(CO)₆ → Mo(CO)₅* + CO", "doubts": ["Some of these results are doubtful; see the notes after them."], "sort": "loss of its CO to the gas", "lengths_at_its_top_Å": {"Mo–C, parting": 2.76, "Mo–N, forming": 2.91}, "barrier_eV": {"r²SCAN+rVV10": 1.37, "rev-vdW-DF2": 1.43, "optB88-vdW": 1.36, "HSE06-D3(BJ)": 1.46, "ωB97M-V": 1.47, "spread": "0.11 eV (8%)"}, "top_eV": {"r²SCAN+rVV10": 0.88, "rev-vdW-DF2": 1.03, "optB88-vdW": 0.69, "HSE06-D3(BJ)": 0.9, "ωB97M-V": 0.94, "spread": "0.34 eV (39%)"}, "reaction_energy_with_the_by_product_in_the_gas_eV": {"r²SCAN+rVV10": 0.24, "rev-vdW-DF2": 0.37, "optB88-vdW": 0.08, "HSE06-D3(BJ)": 0.13, "ωB97M-V": 0.13, "spread": "0.29 eV (121%)"}, "desorption_barrier_of_the_by_product_eV": {"rev-vdW-DF2": 0.11, "optB88-vdW": 0.15, "HSE06-D3(BJ)": 0.14, "ωB97M-V": 0.11}, "vibrations": "calculated and estimated", "log10_prefactor_per_second_at_250_C": 11.8, "notes_on_the_results": {"doubts": ["Its saddle wasn't followed down to the reactants and the products."]}}, "log10_rate_of_the_fastest_reaction_per_site_per_second": {"r²SCAN+rVV10": [-12.0, -9.8, -8.3], "rev-vdW-DF2": [-13.8, -11.3, -9.6], "optB88-vdW": [-9.7, -8.0, -6.8], "HSE06-D3(BJ)": [-12.3, -10.1, -8.5], "ωB97M-V": [-12.7, -10.5, -8.9], "spread": [4.1, 3.3, 2.8]}, "other_reactions": [{"equation": "Mo(CO)₆ → MoC₆O₆(NH₂)*, with what it took from the face in brackets", "r²SCAN+rVV10": {"reaction_energy_eV": -0.37}}]}}, "comparison": {"about": "These are calculated steps on ideal slabs, and no forecast of whether or where a film grows, even where the methods agree. A rule that we built on such steps called 22 of 50 published cases of selective deposition rightly (44%), where always saying “no selectivity” gets 25. What follows comes from the same states as the rates above. The precursor's uptake is how often an empty site gains it for at least a second. Where the bound molecule stays that long, every collision is assumed to count, less any that a calculated saddle before that state turns back. Otherwise it's the collisions times the chance of its likeliest reaction that leaves its central atom there. It has a range where a product can fall back or carry that atom off, or where the whole molecule, if it ignored its neighbours, would fill most sites but leaves within a second, as the further step that uses that state up takes a second or no time. Where r²SCAN+rVV10 has a by-product leave within that second, its calculated exit is the further step, and gives no range. By our own criterion the inhibitor stays where a lone molecule takes the layer's form within 100 s at 100 Pa, and then can't return to the gas within a second. A form that loses an H to a metal, or an acidic one to a bare metallic nitride's N or a metal's adsorbed O (whose hop to the metal is assumed), stays instead unless it's over 0.2 eV uphill in free energy, with that H adsorbed or gone as H₂ at 0.1 Pa, and always where we lack the H's energy. The layer is then taken to be complete, unless heat removes one of its molecules, or takes one over the top of a scission on a metal (other than a β hydrogen's), within a second, which may only thin it, and the precursor then has no rate. Nor has it where a form that wouldn't last crosses such a top, or loses one of two fragments other than H, sooner than it returns to the gas. Otherwise, where no form stays the surface is taken to be clean, though a few molecules may still break there, and where only another form does, whose layer wasn't calculated, the precursor has no rate. A layer is full by our own cut-off on what a further molecule gains, and a missing molecule's site is as it was before the inhibitor came. Further bonds, cross-links and reactions of a molecule's leftover ligands are left out, and only a few sorts of loss were searched. A form that has given off a by-product is assumed not to return, though on a hydroxylated oxide it might, by taking a neighbouring OH's proton.", "the_inhibitor's_fate": {"W(110)": {"note": "These leave out its decomposition, which has no calculated rate.", "r²SCAN+rVV10": ["stays unless it decomposes", "stays unless it decomposes", "stays unless it decomposes"], "rev-vdW-DF2": ["stays unless it decomposes", "stays unless it decomposes", "stays unless it decomposes"], "optB88-vdW": ["stays unless it decomposes", "stays unless it decomposes", "stays unless it decomposes"]}, "Si₃N₄": {"r²SCAN+rVV10": ["reacts too slowly to stay", "reacts too slowly to stay", "reacts too slowly to stay"], "rev-vdW-DF2": ["reacts too slowly to stay", "reacts too slowly to stay", "reacts too slowly to stay"], "optB88-vdW": ["reacts too slowly to stay", "reacts too slowly to stay", "stays"], "HSE06-D3(BJ)": ["reacts too slowly to stay", "stays", "stays"], "ωB97M-V": ["reacts too slowly to stay", "reacts too slowly to stay", "reacts too slowly to stay"]}}, "log10_of_the_precursor's_uptake_on_W(110)_over_that_on_Si₃N₄": {"without the inhibitor": {"r²SCAN+rVV10": [11.8, 10.3, 9.3], "rev-vdW-DF2": [13.2, 11.5, 10.3], "optB88-vdW": [10.4, 9.2, 8.4], "spread": [2.8, 2.3]}}, "at_250_C": {"the inhibitor": "By r²SCAN+rVV10, on W(110) the inhibitor stays unless it decomposes, and on Si₃N₄ it reacts too slowly to stay. On W(110) one more molecule would still lower the free energy, by about 0.8 eV, so a real layer may be denser, and may block better. On W(110) no rate is given for the layer's loss by heat. On Si₃N₄ the inhibitor would react in about 10^3.2 s, so a longer dose or a slightly lower barrier would leave some of it. By HSE06-D3(BJ), on Si₃N₄ it stays.", "without the inhibitor": "By r²SCAN+rVV10, on W(110) the precursor binds by 5.5 eV and stays, and is assumed to be taken up at every collision, which is an upper limit, as any barrier on its way in is left out. On W(110) its bound state already has a bond far longer than in the gas, and so is partly reacted. On Si₃N₄ the precursor is taken up by reacting (Mo(CO)₆ → Mo(CO)₅* + CO), at about 10^-6 s⁻¹. Its calculated uptake is at least tenfold faster on W(110) by all 3 methods."}}}